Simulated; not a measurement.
{"formula": "CaMo2O4", "space_group": "Cmcm", "property": "orbital make-up of the electronic states", "method": {"name": "r²SCAN+U (U = 2.7 eV on Mo), with Löwdin's projections of the states", "program": "our DFT code", "known_error": "In our tests on eleven compounds of Cr to Ni, VASP's U, which acts on other orbitals than our DFT code's, gave the d states 1 to 9 points more of the valence edge, in one made the lowest empty state another band's, and moved the d states' centre up by up to 0.4 eV and the anion's p down by up to 0.6 in the five where those were compared, while another choice of orbitals often changes a share by 10 to 60% of itself."}, "notes": ["Our DFT code projects the states on free atoms' orbitals, made orthogonal by Löwdin's method, and our own script averages over energy, so counts and shares are approximate.", "A shell's centre is the mean energy of the middle 80% of its filled states, over all its element's atoms, and its marks are the means around their 10% and 90% points. Its count includes its share of the bonds, so a formally empty shell has one too.", "What a shell has below the lowest energy that is counted, as in the 2s bands of N, O and F, is left out, so its count can be short.", "Energies are from the valence-band top, and states are counted down to −12 eV. A shell may have gaps between its marks, so its centre is a mean and needn't be a level. Weight in a distant band can pull a mark far out, and the centre too.", "The U lowers the filled states of the shell that it acts on and raises the empty ones, so these figures depend on its size.", "The shares of the highest filled and the lowest empty state are means over any states that are degenerate with them. Those within 0.3 eV can differ, since a flatter band nearby can outweigh that state.", "The rest of the states lies in shells that aren't named, such as most elements' outer s, or in no orbital, as between the atoms. Most metals' empty p shells aren't projected on, so their neighbours' counts and shares take in part of that weight.", "The empty d shell of Ca is projected on for the shares, and not for the counts.", "The d shell of Ca is wide enough to take in part of the neighbours' states, so its weight in the filled states can be too high.", "The remaining notes are on the crystal's structure and ground state.", "The gap in r²SCAN+U may be too narrow, but a U on Mo or W can also open a gap in a crystal that is really a metal.", "r²SCAN+U can choose the wrong magnetic order, or give one to a crystal that really has none."], "caution": "The crystal's structure or ground state is in some doubt; see the notes after the results.", "values": {"filled_shells": {"Mo 4d": {"electrons_per_atom": 4.1, "centre_eV": -3.09, "lower_mark_eV": -6.1, "upper_mark_eV": -0.3}, "O 2p": {"electrons_per_atom": 5.1, "centre_eV": -3.98, "lower_mark_eV": -5.9, "upper_mark_eV": -1.5}}, "shares_within_0.3_eV_of_the_valence_band_top_percent": {"Mo 4d": 58, "O 2p": 38, "Ca 3d": 2, "the rest": 3}, "shares_within_0.3_eV_of_the_conduction_band_bottom_percent": {"Mo 4d": 79, "O 2p": 8, "Ca 3d": 4, "the rest": 9}, "shares_of_the_highest_filled_state_percent": {"Mo 4d": 53, "O 2p": 43, "Ca 3d": 2, "the rest": 2}, "shares_of_the_lowest_empty_state_percent": {"Mo 4d": 79, "O 2p": 5, "Ca 3d": 5, "the rest": 11}}, "structure": {"cell": {"a": 3.128, "b": 10.342, "c": 10.38}, "sites": [["Ca", "4c", 0, 0.1157, 0.25], ["Mo", "8f", 0, 0.3685, 0.0698], ["O", "4a", 0, 0, 0], ["O", "4c", 0, 0.457, 0.25], ["O", "8f", 0, 0.2673, 0.6121]], "relaxed_in": "r²SCAN+U (U = 2.7 eV on Mo)", "starting_structure": "a calculated one from the Materials Project"}, "ground_state": {"method": "r²SCAN+U", "program": "our DFT code", "energy_above_hull_meV_per_atom": 31, "magnetic_order": "antiferromagnetic"}, "notes_on_the_results": {"notes": ["The remaining notes are on the crystal's structure and ground state.", "The crystal lies 31 meV per atom above another structure of this formula, one from the Materials Project in space group Pnma.", "In its magnetic order, a distortion strains the crystal by up to 0.3% and shifts atoms by up to 0.02 Å, which is averaged out in the structure that is given.", "A U works against bonds between atoms of Mo or W, and favours moments in their place. In this crystal, atoms of Mo or W have moments, and their polyhedra share edges or faces. Not all such neighbours really bond. But if these do, their moments, their couplings and the gap may be false, and a form with shorter bonds may be more stable. An oxide may also seem much more stable than it is: of 36 with such moments, the U lowered the energy above the hull in 28, and by over 100 meV per atom in 11."]}, "run_times": {"this_property": ["Our DFT code, r²SCAN+U single point with density of states, 2 runs (28 atoms, 75 k-points, 660-point k-mesh for the density of states, spin-polarised): 4.1 to 4.8 min each on 16 vCPUs (AMD EPYC).", "Of these, the runs added for the analysis of the shells (methods run: r²SCAN+U) used 66 vCPU-minutes.", "Of these, the runs added for the analysis of the band edges (methods run: r²SCAN+U) used 77 vCPU-minutes.", "A calculation may also rest on runs that weren't added for it."]}}